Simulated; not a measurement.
{"formula": "Sr2BiSbS5", "space_group": "Cmc2_1", "property": "refractive index and optical absorption", "method": {"name": "r²SCAN with spin–orbit coupling, by independent particles, with the shift that would give HSE06's gap without the coupling, and without excitons, local fields or phonons", "program": "dft", "known_error": "In our tests it missed 15 measured gaps of compounds of Tl, Pb or Bi by 0.4 eV on average, mostly too low, and eight refractive indices were 4% too high."}, "notes": ["Each transition is smeared by 0.1 eV, which limits how well an onset is placed.", "The remaining notes are on the crystal's structure and ground state.", "Without spin–orbit coupling, the gap in r²SCAN+rVV10 of a compound of Pb, Bi or Po can be far wider than the real one, as it is in PbTe and Bi₂Te₃.", "With spin–orbit coupling a gap in r²SCAN+rVV10 is usually too narrow, so it needn't be nearer the real one than the gap without."], "caution": "Some of these results are doubtful; see the notes after them.", "structure": {"cell": {"a": 4.147, "b": 17.727, "c": 12.63}, "sites": [["Sr", "4a", 0, 0.1025, 0], ["Sr", "4a", 0, 0.1311, 0.3708], ["Bi", "4a", 0, 0.2191, 0.6499], ["Sb", "4a", 0, 0.4588, 0.223], ["S", "4a", 0, 0.0639, 0.5995], ["S", "4a", 0, 0.2718, 1.0013], ["S", "4a", 0, 0.3262, 0.3035], ["S", "4a", 0, 0.3697, 0.6827], ["S", "4a", 0, 0.4937, 0.9157]], "relaxed_in": "r²SCAN+rVV10", "starting_structure": "a calculated one from the Alexandria database"}, "values": {"refractive_index_at_long_wavelengths": 3.19, "electronic_permittivity": 10.2, "refractive_index_at_589_nm": 3.41, "refractive_index_at_589_nm_by_polarisation": {"along a": 3.46, "along b": 3.09, "along c": 3.68}, "birefringence_at_long_wavelengths": 0.309, "birefringence_at_589_nm": 0.589, "abbe_number": null, "onset_of_direct_absorption_at_1_per_μm_eV": 1.08, "onset_above_band_gap_eV": 0.81, "onset_of_direct_absorption_at_10_per_μm_eV": 1.51, "direct_absorption_at_589_nm_per_μm": 14, "efficiency_of_an_ideal_solar_cell_0.5_μm_thick_by_direct_absorption_percent": 2.2}, "ground_state": {"method": "r²SCAN+rVV10", "program": "dft", "energy_above_hull_meV_per_atom": 102, "magnetic_order": "none"}, "notes_on_the_results": {"notes": ["Every transition is moved up by 0.31 eV, which without the coupling would make the least direct gap 0.99 eV, as in HSE06. The coupling narrows r²SCAN's least direct gap by 0.05 eV, to 0.64 eV, which the shift makes 0.95 eV. It narrows r²SCAN's band gap by 0.44 eV, and the same change turns the 0.71 eV in HSE06 into 0.27 eV.", "Some polarisation reaches 1 per μm at 1.00 eV, and at 1.24 eV all of them do, a spread of 0.24 eV. By axis, it is first reached at 1.14 eV along a, 1.00 eV along b and 1.24 eV along c.", "Up to 8 eV, the mean ε₂, smoothed by 0.1 eV, has a peak of 10 at 4.2 eV.", "Light of 589 nm lies above the direct gap, so the index there is the real part of a complex one, which we haven't tested and which can change fast with the wavelength. The mean index rises by 0.0639 from 656 to 486 nm, for an Abbe number of 37.8, which doesn't count, since the crystal absorbs at or near those wavelengths.", "Sunlight (AM1.5G) offers 69.0 mA/cm² above the band gap of 0.27 eV, of which a film 500 nm thick on a mirror, with no reflection at its front, absorbs 45.9 by direct transitions. With only the radiative loss of a perfect absorber with that gap, a film's efficiency would be 2.2%. With so indirect a gap a real film also absorbs with a phonon's help, as silicon does, and could be far more efficient.", "Without the coupling, by the same functional and shift, absorption would reach 1 per μm at 1.52 eV, which is 0.81 eV above its band gap of 0.71 eV; the spread between polarisations would be 0.23 eV; at 589 nm the absorption would be 16 per μm and the index 3.84; a film's efficiency would be 11.2%.", "The coupling could be strong enough here to have inverted the bands, which this crystal's symmetry wouldn't show. If it has, this isn't an ordinary insulator's spectrum.", "The remaining notes are on the crystal's structure and ground state.", "Spin–orbit coupling takes the ground state's density of states at the Fermi level from 0.00 to 0.02 per eV per atom."]}, "run_times": {"this_property": ["r²SCAN single point (18 atoms, 24 k-points): 13 s on 4 vCPUs (AMD EPYC).", "r²SCAN single point (18 atoms, 120 k-points): 13 s on 16 vCPUs (AMD EPYC).", "r²SCAN single point with band energies, 3 runs (18 atoms, 81 k-points): from 11 s (bands at 10 k-points) to 28 s (bands at 87 k-points) on 16 vCPUs (AMD EPYC), summing to 58 s.", "HSE06 single point with band energies (18 atoms, 60 k-points, bands at 3 k-points): 38 s on 32 vCPUs (AMD EPYC).", "r²SCAN+SOC single point with band energies (18 atoms, 40 k-points, with a search for the band edges over many further k-points): 43 s on 16 vCPUs (AMD EPYC).", "r²SCAN+SOC ground state and band symmetries (18 atoms, 72 k-points): 3.0 min on 16 vCPUs (AMD EPYC).", "r²SCAN+SOC single point with independent-particle optics (18 atoms, 144 k-points, 1,152-point k-mesh for the optics, 368 bands): 20 min on 16 vCPUs (AMD EPYC).", "r²SCAN single point with independent-particle optics (18 atoms, 144 k-points, 1,152-point k-mesh for the optics, 184 bands): 2.1 min on 16 vCPUs (AMD EPYC).", "r²SCAN single point with independent-particle optics (18 atoms, 80 k-points, 184 bands, k·p interpolation between the k-points): 3.3 min on 4 vCPUs (AMD EPYC).", "Together these used 7.7 vCPU-hours."]}}